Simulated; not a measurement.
{"formula": "C22H8F8", "space_group": "P-1", "property": "point defect", "of": {"defect": "C vacancy", "site": ["C", "2i", 0.3719, 0.5681, 0.678]}, "method": {"name": "HSE06 supercell at one k-point, with the atoms held where r²SCAN+rVV10 left them after a search in PBEsol, and corrected for its size", "program": "VASP 6.6.1, with our DFT code for the band gap and the permittivities, and pydefect 0.10.1 for the correction"}, "notes": ["Only the nearest neighbours are listed, so longer bonds may be left out.", "The remaining notes are on the crystal's structure and ground state.", "In a crystal of molecules, the gap in r²SCAN+rVV10 was typically 35 to 45% narrower than by G₀W₀ in our tests."], "caution": "Some of these results are doubtful; see the notes after them.", "structure": {"cell": {"a": 6.261, "b": 7.009, "c": 9.538, "alpha": 75.57, "beta": 72.26, "gamma": 86.93}, "sites": [["C", "2i", 0.03, 0.365, 0.2498], ["C", "2i", 0.0318, 0.4403, 0.1023], ["C", "2i", 0.0675, 0.8798, 0.1781], ["C", "2i", 0.0941, 0.9537, 0.022], ["C", "2i", 0.1316, 0.1075, 0.714], ["C", "2i", 0.1643, 0.4886, 0.937], ["C", "2i", 0.1804, 0.6365, 0.6391], ["C", "2i", 0.2952, 0.9411, 0.907], ["C", "2i", 0.3153, 0.0182, 0.7566], ["C", "2i", 0.3719, 0.5681, 0.678], ["C", "2i", 0.3688, 0.4917, 0.8305], ["H", "2i", 0.177, 0.3075, 0.2821], ["H", "2i", 0.1927, 0.695, 0.5204], ["H", "2i", 0.5201, 0.4409, 0.8586], ["H", "2i", 0.5299, 0.5762, 0.5888], ["F", "2i", 0.1514, 0.1753, 0.5672], ["F", "2i", 0.238, 0.7967, 0.226], ["F", "2i", 0.4729, 0.8512, 0.9413], ["F", "2i", 0.4935, 0.9927, 0.3501]], "relaxed_in": "r²SCAN+rVV10", "starting_structure": "a measured one from the Crystallography Open Database"}, "values": {"host_band_gap_eV": 3.43, "stable_charges": [0, -1], "transition_levels": [{"charges": "0/-1", "above_valence_band_eV": 3.17, "below_conduction_band_eV": 0.26}]}, "ground_state": {"method": "r²SCAN+rVV10", "program": "our DFT code", "energy_above_hull_meV_per_atom": 388, "magnetic_order": "none"}, "notes_on_the_results": {"notes": ["Charges from +2 to −2 were calculated, in a supercell of 114 atoms whose images lie 9.6 Å apart. There, at one mean-value k-point, away from Γ, VASP relaxed 13 defect structures with PBEsol, and then, with r²SCAN+rVV10, the best at each charge that the defect held. A relaxation stops, often at its first step in the second functional, once it is predicted to gain under 4 meV more in the first or 8 meV in the second, and that gain is counted. One that runs out of steps may have up to 50 meV left. The size correction (after Kumagai and Oba) uses a static permittivity of 2.3 to 3.8 by axis. Of two sites it is on the one that is lowest at a charge of 0, by 0.24 eV in PBEsol. Its other charges were started only there, and on another site its levels may differ. Of the eleven sites that C has, only three were calculated.", "VASP then ran HSE06 on three of the defect's structures and on the perfect cell, with the atoms held. Those are the states that were stable in r²SCAN or might become so, and the hybrid hasn't tested any other charge. The valence-band top is the perfect cell's highest level, moved by r²SCAN's step from its k-point to the true top, and the gap of 3.4 eV is HSE06's by our DFT code.", "As the Fermi level rises through the gap, the defect's charge goes from 0 to −1. (0/−1) lies 3.17 eV above the valence-band top and 0.26 eV below the conduction-band bottom. No positive state was found to be stable in the gap.", "Counting from the valence-band top, the study from r²SCAN+rVV10's energies, in the same gap, has (0/−1) at 2.79 eV; (−1/−2) at 3.41 eV.", "At a charge of 0, one H atom nearby moves 1.6 Å, into the empty site, and then has 1 C at 1.10 Å, while 2 other H atoms move 0.8 to 1.4 Å, and 3 atoms have between them formed 1 C–H bond of 1.10 Å and 1 C–C bond of 1.53 Å. At a charge of −1, with one unpaired electron and 62% of the atoms' spin on three C, one H atom nearby moves 2.9 Å away from the site, and then has 1 C at 1.18 Å and 1 F at 1.40 Å, and 4 atoms have between them formed 1 C–H bond of 1.18 Å and 1 C–C bond of 1.44 Å.", "It didn't settle on every site, so a lower one may have been missed.", "HSE06 often makes so wide a gap too narrow, by a few tenths of an eV or, in the widest, by over 2 eV, so levels may lie further from one edge or both than is given, and one just inside the true gap may be missed.", "The remaining notes are on the crystal's structure and ground state.", "Its volume ends 6% smaller than in the measured structure from which it began. The calculation leaves out thermal and zero-point expansion."], "on_the_method": {"known_error": "This sort of defect wasn't checked systematically, but donors' levels deeper than 0.1 eV were 0.3 eV from measured ones on average, and anion vacancies' 0.5 eV."}}, "run_times": {"this_property": ["Our DFT code, r²SCAN single point, 2 runs (38 atoms): 5 s (30 k-points) and 18 s (120 k-points) on 16 vCPUs (AMD EPYC).", "Our DFT code, r²SCAN single point with band energies, 3 runs (38 atoms): from 11 s (48 k-points, bands at 4 k-points) to 20 s (30 k-points, bands at 106 k-points) on 16 vCPUs, summing to 44 s.", "Our DFT code, HSE06 single point with band energies (38 atoms, 30 k-points, bands at 3 k-points): 4.3 min on 16 vCPUs (Intel Xeon).", "Our DFT code, r²SCAN DFPT Γ-point phonons, permittivity and Born charges with their ground state (38 atoms, 48 k-points, further k-points of its own for the field's response): 2.9 min on 16 vCPUs (Intel Xeon).", "pydefect, finite-size charge corrections, 14 runs: 2 to 4 s each on 4 vCPUs, summing to 38 s.", "Its runs, timed or not, include those on the perfect crystal, and the semilocal search for the defect's structures."]}}